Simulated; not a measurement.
{"formula": "CaRh2O6", "space_group": "P-31m", "property": "magnetic ground state among collinear orders", "method": {"name": "r²SCAN", "program": "dft", "known_error": "On insulators without a U in our tests, it told rightly whether a magnet has a net moment or is an antiferromagnet in 124 of 135, missed measured ordered moments by 0.4 μB on average, and gave an order to 9 of 22 that really have none. Its competing phases and elements may have used one too. Put on one zero, their energies agreed within 0.13 meV per atom in nine of ten, but about one magnetic run in fifty ended in another state."}, "notes": ["The moments are spins alone, and a site's is that within a sphere whose radius is about 0.4 of its atom's shortest bond. That holds only a third to three quarters of a 4d or 5d ion's spin."], "caution": "Some of these results are doubtful; see the notes after them.", "structure": {"cell": {"a": 5.138, "c": 4.976}, "sites": [["Ca", "1a", 0, 0, 0], ["Rh", "2d", "1/3", "2/3", 0.5], ["O", "6k", 0.3665, 0, 0.288]], "relaxed_in": "r²SCAN", "starting_structure": "a calculated one from the Alexandria database"}, "values": {"magnetic_order": "antiferromagnetic", "kind_of_order_is_decided_in_this_method": true, "net_moment_μB_per_formula_unit": 0.0, "site_moments_μB": {"Rh": [0.78, -0.78], "O": [0.3, -0.3, 0.0]}, "list_of_orders": [{"order": "parallel spins", "energy_meV_per_magnetic_atom": 0}, {"order": "the ground state's order (spins opposed in 1/3 of the Rh–Rh pairs at 2.98 Å and all at 4.93 Å)", "energy_meV_per_magnetic_atom": 2.9}, {"order": "spins opposed in 1/3 of the Rh–Rh pairs at 2.98 Å and none at 4.93 Å", "energy_meV_per_magnetic_atom": 6.4}, {"order": "spins opposed in none of the Rh–Rh pairs at 2.98 Å and all at 4.93 Å", "energy_meV_per_magnetic_atom": 7.8}, {"order": "spins opposed in all of the Rh–Rh pairs at 2.98 Å and all at 4.93 Å (0.4 μB on Rh)", "energy_meV_per_magnetic_atom": 212}]}, "ground_state": {"method": "r²SCAN", "program": "dft", "energy_above_hull_meV_per_atom": 68}, "notes_on_the_results": {"notes": ["By their coarse meshes of k-points, the list's energies can be several meV off.", "Spins are opposed in 1/3 of the Rh–Rh pairs at 2.97 Å. The spins form (101) layers 1.1 to 2.2 Å apart, two up and two down.", "This is the lowest state found from 14 collinear starts. The list's distances and energies, per Rh, are from rougher runs with fewer k-points, on the structure relaxed from parallel spins. With the two compared states relaxed and with the full k-points, this state lies 15.7 meV per Rh below parallel spins. The list leaves out further states, from +40 up. In the list, the states at 0, +6.4, +7.8 and +212 are metals.", "The starting structure's symmetry leaves electrons in a partly filled degenerate level, which this order's lower symmetry splits. Parallel spins weren't found with the same distortion, so the small difference between the two may hold more than a coupling of the spins.", "In its magnetic order, a distortion strains the crystal by up to 1.2% and shifts atoms by up to 0.03 Å, which is averaged out in the structure that is given. Before that averaging, Rh has 6 O (2 at 1.92, 2 at 1.95 and 2 at 1.97 Å).", "Without a U, the gap in r²SCAN of a compound with moments on an open d shell can be several times too narrow.", "The ground state leaves out spin–orbit coupling, which is strong on Rh, and can change or remove the moments, and with them the order and any gap."]}}